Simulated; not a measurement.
{"formula": "Sc2CrInC", "space_group": "P4/mmm", "property": "relaxed structure and formation energy", "method": {"name": "r²SCAN", "program": "dft", "known_error": "On magnetic metals in our tests, it missed measured formation enthalpies by 0.08 eV per atom and volumes by 2% on average. Its competing phases and elements may have used any of our builds. Put on one zero, their energies agreed within 0.13 meV per atom in nine of ten, but about one magnetic run in fifty ended in another state."}, "notes": ["A learned potential took the relaxation's first steps, and DFT finished it. No distortion of lower symmetry was looked for, except any that an order of spins or orbitals brings, so the crystal may be unstable against one.", "The hull is built from a list of measured and predicted phases of these elements, in the same method. Most of those were relaxed by a learned potential and then loosely by DFT, which in a few left the potential's cell as it was.", "In our tests the cohesive energies of 22 transition metals missed by 0.4 eV per atom on average, and a compound carries its elements' errors in proportion.", "The states at the Fermi level are averaged over about 0.1 eV.", "Our list of phases has no other structure of this formula, so none was compared.", "r²SCAN puts the magnetic metals Cr, Fe and Co too low in energy beside many of their compounds, so one that has been made can seem unstable, most of all where that element is among its competing phases. In our tests, the formation energies of CoSb, Co₂P, Zr₂Co, HfCo₂, FeGe, FeSi and Cr₃Si lay about 0.1 to 0.2 eV per atom above measured ones, but those of Pt's alloys with Cr or Fe (CrPt₃, FePt, FePt₃ and Fe₃Pt) lay about as far below.", "r²SCAN can give a metal moments that are too large, or that the real one lacks, and can choose the wrong order."], "structure": {"cell": {"a": 4.531, "c": 4.129}, "sites": [["Sc", "2e", 0, 0.5, 0.5], ["Cr", "1a", 0, 0, 0], ["In", "1c", 0.5, 0.5, 0], ["C", "1b", 0, 0, 0.5]], "relaxed_in": "r²SCAN", "before_relaxation": {"source": "a calculated one from the Alexandria database", "space_group": "P4/mmm", "cell": {"a": 4.591, "c": 3.977}, "sites": [["Sc", "2e", 0, 0.5, 0.5], ["Cr", "1a", 0, 0, 0], ["In", "1c", 0.5, 0.5, 0], ["C", "1b", 0, 0, 0.5]]}}, "values": {"formation_energy_eV_per_atom": -0.534, "energy_above_hull_meV_per_atom": 28, "cohesive_energy_eV_per_atom": 4.84, "band_gap_eV": 0.0, "states_at_fermi_level_per_eV_per_atom": 0.4, "unenhanced_sommerfeld_coefficient_mJ_per_K2_per_mol_of_atoms": 0.93, "density_g_per_cm3": 5.26, "volume_Å3_per_atom": 16.96, "magnetic_order": "antiferromagnetic", "kind_of_order_is_decided_in_this_method": true, "net_moment_μB_per_formula_unit": 0.0, "dimensions_of_bonding": 3, "is_polar": false, "nearest_neighbours_Å": {"Cr–C": 2.06, "Sc–C": 2.27, "Sc–In": 3.07}, "neighbours": {"Sc": "2 C at 2.27 Å (180° apart), 4 Cr at 3.07 Å, 4 In at 3.07 Å and 4 Sc at 3.20 Å", "Cr": "2 C at 2.06 Å (180° apart), 8 Sc at 3.07 Å and 4 In at 3.20 Å", "In": "8 Sc at 3.07 Å and 4 Cr at 3.20 Å [cuboctahedron]", "C": "2 Cr at 2.06 Å and 4 Sc at 2.27 Å [CCr₂Sc₄ octahedron]"}, "lowest_mixture_of_other_formulas": [{"formula": "Sc3InC", "space_group": "Pm-3m", "share_of_atoms": 0.5, "formation_energy_eV_per_atom": -0.812, "structure_is_from": "the Materials Project"}, {"formula": "Sc2Cr2C3", "space_group": "C2/m", "share_of_atoms": 0.233, "formation_energy_eV_per_atom": -0.442, "structure_is_by_analogy": true}, {"formula": "ScIn3", "space_group": "Pm-3m", "share_of_atoms": 0.133, "formation_energy_eV_per_atom": -0.396, "structure_is_from": "the Materials Project"}, {"formula": "Cr", "share_of_atoms": 0.133}], "energy_above_that_mixture_meV_per_atom": 28}, "notes_on_the_results": {"notes": ["The formation energy is relative to hcp Sc (ferromagnetic in r²SCAN, unlike the real metal; the moments lower that metal by about 40 meV per Sc atom), antiferromagnetic bcc Cr, tetragonal In and graphite."]}, "run_times": {"relaxation_and_ground_state": ["The learned potential PET-OMat, first guess at the structure, which DFT may not use (5 atoms): 10 s on 4 vCPUs (Intel Xeon).", "r²SCAN single point, 13 runs: from 10 s (5 atoms, 108 k-points, spin-polarised) to 73 s (10 atoms, 512 k-points, spin-polarised) on 4 vCPUs (Intel Xeon), summing to 5.0 min.", "r²SCAN relaxation, 3 runs (5 atoms, 432 k-points): from 9 s (2 steps) to 29 s (spin-polarised, 6 steps) on 4 vCPUs (Intel Xeon), summing to 63 s.", "r²SCAN relaxation, 4 runs (spin-polarised): from 8 s (10 atoms, 216 k-points, 5 steps) to 25 s (10 atoms, 512 k-points, 4 steps) on 16 vCPUs, summing to 63 s.", "r²SCAN single point with band energies (10 atoms, 512 k-points, bands at 144 k-points, spin-polarised): 16 s on 16 vCPUs (AMD EPYC).", "Together these used 46 vCPU-minutes."]}}